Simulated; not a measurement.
{"material": "amorphous Ge₃₈As₂₃Te₃₉", "family": "infrared chalcogenide glasses", "design": {"base": "Ge", "second": "Te", "second_percent": 39, "third": "As", "third_percent": 23, "fourth": null, "fourth_percent": 0}, "nominal_atomic_percent": {"As": 23.0, "Ge": 38.0, "Te": 39.0}, "method": "One cell of this glass, which learned potentials quenched from the melt and DFT then relaxed. One cell's values scatter about the glass's. The melts were cooled under a load, which was chosen to bring six trial glasses near their measured densities. So fast a quench leaves more disorder than a real glass has, and the composition may really crystallise or unmix. VASP then calculated the cells in r²SCAN+rVV10 at one k-point, without spin. A cell counts as relaxed if no force is over 0.15 eV/Å. A learned potential proposes how the ions follow a strain or a field, and directions in which it slides are pinned. That can leave one cell's modulus a fifth too high. The moduli are Voigt's averages, an upper bound. Neighbours are counted within 0.4 Å of the sum of their covalent radii but not across four-membered rings, and their means are over the atoms. The mean bond length averages each kind of bond's median. The formation energy is from the elements' crystals and molecules, whose runs had their own cutoff and k-meshes, with no correction. The electrons' responses are plain r²SCAN's. The spectrum is of independent electrons on a finer mesh, with the empty bands raised by HSE06's shift. Tauc's line is fitted where α is 100,000 to 400,000 per cm. The index is at 1550 nm, from that spectrum alone. The index leaves out the defects' absorption, below the Tauc gap or under 0.25 eV in r²SCAN. A nearly gapless cell's index can be a fifth from the others'.", "check_against_measurements": {"summary": "Against measurements on chalcogenide films and glasses, this method's mean error, and its root-mean-square error in a change, were: density 3% low and 4% (32 cases, and 1 with no value); Young's modulus 14% low and 20% (32 cases); index 7% high and 11% (18 cases); dielectric constant κ 4% high and 24% (8 cases, and 2 with no value); Tauc gap 22% low and 29% (27 cases). Over amorphous materials of all sorts, they were 1% high and 2% for 50 bond lengths, and 1% high and 13% for 53 coordination numbers. Between like materials the Tauc gap did no better than predicting no change. There were too few cases to judge dielectric constant κ. No formation energy or thermal conductivity was compared.", "properties": {"density": {"bar": "met", "least_change_taken_as_resolved": "10%"}, "Young's modulus": {"bar": "missed, with an error in a change of 20%, against a bar of 13% and 44% for predicting no change", "least_change_taken_as_resolved": "22%"}, "refractive index": {"bar": "missed, with an error in a change of 11%, against a bar of 3.5% and 22% for predicting no change", "least_change_taken_as_resolved": "13%"}, "mean bond length": {"bar": "missed, with an error in a change of 2.7% among films, against a bar of 2% and 22% for predicting no change", "least_change_taken_as_resolved": "4%"}, "mean coordination number": {"bar": "missed, with an error in a change of 13% (15% among films), against a bar of 10% and 69% for predicting no change", "least_change_taken_as_resolved": "17%"}}, "failed": {"Tauc gap, between like materials": "an error in a change of 29%, against a bar of 9% and 24% for predicting no change"}}, "atoms_in_the_cell": {"As": 22, "Ge": 37, "Te": 38}, "density_g_per_cm3": 5.339, "youngs_modulus_gpa": 30.644, "mean_coordination": 3.031, "mean_bond_length_angstrom": 2.606, "formation_energy_ev_per_atom": 0.068, "static_dielectric_constant": 22.743, "refractive_index": 4.575, "tauc_gap_ev": 0.573, "bulk_modulus_gpa": 23.131, "shear_modulus_gpa": 11.978, "electronic_dielectric_constant": 15.702, "hse06_gap_between_levels_at_gamma_ev": 0.819, "failures": [], "structure_from_the_learned_potential": {"cubic_cell_side_angstrom": 14.185, "positions_angstrom": {"As": [[0.255, 12.136, 10.426], [2.575, 4.817, 3.402], [1.709, 4.778, 13.683], [0.07, 5.805, 6.409], [12.365, 13.356, 10.325], [8.653, 3.262, 11.757], [1.47, 2.498, 0.378], [14.048, 4.454, 10.65], [1.615, 6.153, 1.549], [12.647, 12.214, 6.577], [5.595, 3.253, 1.182], [6.192, 1.887, 8.673], [2.225, 7.515, 11.832], [2.787, 11.518, 12.09], [9.13, 13.786, 8.404], [2.837, 11.679, 7.629], [8.135, 2.869, 7.477], [3.922, 7.065, 1.361], [10.506, 2.397, 10.307], [3.239, 9.377, 2.01], [12.38, 2.664, 2.312], [7.552, 1.13, 12.406]], "Ge": [[7.418, 11.979, 7.696], [9.163, 12.652, 1.27], [7.028, 0.787, 4.558], [12.259, 11.048, 14.09], [8.138, 8.314, 6.027], [10.059, 2.409, 3.218], [6.313, 6.726, 12.04], [8.768, 8.186, 13.982], [6.6, 1.172, 2.096], [7.407, 11.299, 12.79], [4.201, 5.81, 7.308], [13.542, 5.057, 12.977], [7.357, 0.225, 10.088], [11.76, 4.502, 9.846], [12.233, 9.745, 6.745], [4.557, 7.623, 5.623], [2.758, 11.233, 5.228], [3.267, 2.902, 1.982], [0.402, 11.544, 8.041], [10.476, 1.729, 7.76], [7.083, 3.113, 5.308], [11.064, 12.248, 8.539], [5.438, 7.1, 9.215], [5.264, 2.111, 13.156], [2.174, 13.054, 13.98], [1.337, 9.623, 12.684], [0.37, 4.26, 4.502], [12.517, 7.3, 12.512], [13.984, 2.042, 10.963], [3.513, 12.651, 2.005], [10.128, 9.746, 3.172], [5.854, 13.331, 6.155], [2.925, 1.091, 13.104], [0.645, 0.465, 3.016], [4.266, 7.703, 13.175], [6.857, 3.703, 10.166], [12.062, 1.059, 12.358]], "Te": [[8.631, 10.838, 5.125], [5.241, 11.463, 4.388], [0.657, 12.074, 3.941], [2.27, 1.254, 10.62], [10.549, 6.492, 10.958], [5.784, 13.359, 0.67], [12.651, 5.169, 2.949], [0.314, 8.935, 7.775], [13.322, 0.938, 8.605], [4.637, 3.621, 5.91], [11.754, 8.228, 4.742], [13.744, 13.52, 13.977], [10.469, 9.727, 8.738], [8.986, 1.526, 1.018], [11.917, 4.758, 7.208], [10.095, 12.392, 12.924], [1.893, 4.796, 7.999], [0.749, 9.651, 1.033], [13.82, 1.836, 5.155], [4.756, 4.327, 11.597], [3.506, 14.151, 7.098], [7.912, 5.348, 8.406], [5.958, 12.267, 10.069], [3.333, 0.781, 3.514], [5.831, 9.175, 7.373], [8.762, 4.58, 3.977], [11.259, 8.083, 0.55], [11.665, 3.426, 13.945], [8.201, 9.034, 11.577], [4.654, 10.316, 13.538], [7.715, 10.09, 1.229], [7.565, 5.954, 0.129], [9.606, 0.326, 4.761], [13.299, 9.857, 11.352], [2.3, 8.659, 4.56], [3.32, 8.722, 9.795], [11.513, 11.933, 2.518], [6.496, 7.335, 3.972]]}}, "structure_relaxed_by_dft": {"cubic_cell_side_angstrom": 14.189, "positions_angstrom": {"As": [[0.245, 12.115, 10.321], [2.633, 4.833, 3.413], [1.763, 4.736, 13.706], [0.108, 5.692, 6.496], [12.35, 13.335, 10.285], [8.669, 3.312, 11.778], [1.484, 2.494, 0.445], [14.086, 4.467, 10.703], [1.658, 6.133, 1.555], [12.538, 12.243, 6.514], [5.618, 3.255, 1.161], [6.196, 1.917, 8.653], [2.184, 7.462, 11.865], [2.816, 11.512, 12.079], [9.108, 13.824, 8.402], [2.795, 11.624, 7.62], [8.116, 2.899, 7.418], [3.945, 7.096, 1.376], [10.526, 2.403, 10.331], [3.153, 9.382, 1.962], [12.445, 2.678, 2.211], [7.582, 1.152, 12.394]], "Ge": [[7.361, 12.046, 7.745], [9.054, 12.764, 1.209], [7.035, 0.785, 4.541], [12.304, 11.18, 14.009], [8.175, 8.256, 6.103], [10.148, 2.41, 3.234], [6.405, 6.576, 12.068], [8.829, 8.154, 14.032], [6.625, 1.183, 2.079], [7.222, 11.436, 12.437], [4.189, 5.758, 7.368], [13.588, 5.096, 13.021], [7.357, 0.286, 10.086], [11.797, 4.518, 9.926], [12.071, 9.78, 6.619], [4.528, 7.596, 5.692], [2.766, 11.224, 5.213], [3.311, 2.873, 2.024], [0.334, 11.528, 7.932], [10.49, 1.793, 7.748], [7.065, 3.152, 5.238], [11.019, 12.237, 8.526], [5.285, 7.107, 9.333], [5.257, 2.126, 13.124], [2.225, 13.012, 14.029], [1.324, 9.617, 12.668], [0.417, 4.221, 4.495], [12.6, 7.357, 12.565], [13.995, 2.034, 11.043], [3.576, 12.546, 2.047], [10.079, 10.294, 3.294], [5.845, 13.348, 6.164], [2.939, 1.066, 13.171], [0.739, 0.47, 2.993], [4.299, 7.624, 13.124], [6.871, 3.734, 10.165], [11.952, 1.052, 12.339]], "Te": [[8.695, 10.964, 5.408], [5.282, 11.385, 4.461], [0.685, 12.074, 3.906], [2.26, 1.21, 10.668], [10.55, 6.459, 11.075], [5.888, 13.304, 0.691], [12.712, 5.158, 2.914], [0.198, 8.934, 7.53], [13.341, 0.982, 8.634], [4.592, 3.593, 5.913], [11.523, 8.396, 4.424], [13.785, 13.583, 14.005], [10.466, 9.69, 8.758], [9.007, 1.54, 1.029], [11.882, 4.824, 7.259], [10.005, 12.405, 12.878], [1.913, 4.474, 7.929], [0.646, 9.546, 1.003], [13.889, 1.807, 5.13], [4.706, 4.284, 11.563], [3.446, 14.109, 7.088], [7.891, 5.377, 8.348], [5.85, 12.331, 10.104], [3.417, 0.739, 3.549], [5.849, 9.091, 7.473], [8.894, 4.594, 4.029], [11.293, 8.029, 0.617], [11.659, 3.465, 13.913], [8.148, 9.038, 11.615], [4.718, 10.251, 13.475], [7.975, 9.904, 1.616], [7.66, 5.896, 0.235], [9.648, 0.361, 4.815], [13.321, 9.865, 11.267], [2.293, 8.656, 4.521], [3.128, 8.678, 9.743], [11.587, 12.231, 2.348], [6.511, 7.287, 4.1]]}}, "run_times": ["melt and quench on a learned NEP in LAMMPS, and an anneal on PET-MAD-S 1.6, 6 runs (97 to 103 atoms): 730 to 1,059 s each on 4 vCPUs (AMD EPYC, Intel Xeon).", "r²SCAN+rVV10 relaxation in VASP, 6 runs (97 to 103 atoms): 536 to 1,422 s each on 16 vCPUs (AMD EPYC, Intel Xeon).", "r²SCAN response to a field in VASP, 3 runs (97 to 103 atoms): 2,798 to 3,577 s each on 16 vCPUs (AMD EPYC).", "r²SCAN+rVV10 force constants in VASP, 3 runs (97 to 103 atoms): 661 to 950 s each on 16 vCPUs (AMD EPYC, Intel Xeon).", "r²SCAN+rVV10 elastic constants in VASP, 6 runs (97 to 103 atoms): 694 to 1,572 s each on 16 vCPUs (AMD EPYC).", "HSE06 levels in VASP, 4 runs (97 to 103 atoms): 201 to 470 s each on 16 vCPUs (AMD EPYC, Intel Xeon).", "r²SCAN optical spectrum in VASP, 4 runs (97 to 103 atoms): 552 to 908 s each on 16 vCPUs (AMD EPYC, Intel Xeon).", "r²SCAN response to a field in VASP, with no result: 105 s on 16 vCPUs (AMD EPYC)."]}